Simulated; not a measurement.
{"formula": "Gd2Ge2O7", "space_group": "P1", "property": "band gap", "method": {"name": "HSE06, without phonons or spin–orbit coupling", "program": "dft"}, "notes": ["The least direct gap is taken within one spin.", "HSE06 with spin–orbit coupling isn't set up here for magnets.", "Coordinates of k are in the reciprocal axes of the conventional cell.", "The remaining notes are on the crystal's structure and ground state.", "A crystal with this formula and space group has been made, but this one began from another, predicted structure, and needn't have the same arrangement of atoms.", "r²SCAN can choose the wrong magnetic order, or give one to a crystal that really has none."], "caution": "The crystal's structure or ground state is in some doubt; see the notes after the results.", "structure": {"cell": {"a": 6.749, "b": 6.846, "c": 6.899, "alpha": 64.54, "beta": 86.8, "gamma": 87.49}, "sites": [["Gd", "1a", 0, 0, 0], ["Gd", "1a", 0.0619, 0.5107, 0.4908], ["Gd", "1a", 0.3028, 0.9784, 0.4982], ["Gd", "1a", 0.5803, 0.4293, 0.8476], ["Ge", "1a", 0.1137, 0.4714, 0.9784], ["Ge", "1a", 0.4708, 0.8707, 0.0381], ["Ge", "1a", 0.5661, 0.4263, 0.353], ["Ge", "1a", 0.8062, 0.9903, 0.5044], ["O", "1a", 0.0229, 0.6132, 0.1231], ["O", "1a", 0.2539, 0.6055, 0.7328], ["O", "1a", 0.2586, 0.2361, 0.1087], ["O", "1a", 0.2902, 0.9591, 0.8509], ["O", "1a", 0.3412, 0.3245, 0.4805], ["O", "1a", 0.3596, 0.7835, 0.2957], ["O", "1a", 0.5656, 0.6052, 0.0761], ["O", "1a", 0.62, 0.8194, 0.6553], ["O", "1a", 0.6606, 0.054, 0.9663], ["O", "1a", 0.6686, 0.2043, 0.3033], ["O", "1a", 0.7151, 0.4824, 0.5148], ["O", "1a", 0.9253, 0.3816, 0.8667], ["O", "1a", 0.9734, 0.8768, 0.373], ["O", "1a", 0.978, 0.0956, 0.6153]], "relaxed_in": "r²SCAN", "starting_structure": "a calculated one from the Open Quantum Materials Database"}, "values": {"band_gap_eV": 5.52, "gap_type": "between opposite spins", "valence_top_at": "zone-boundary point k = (0, 0.5, 0.5)", "conduction_bottom_at": "Γ", "least_direct_gap_eV": 5.64, "least_direct_gap_at": "Γ", "band_gap_with_spin_orbit_eV": null}, "ground_state": {"method": "r²SCAN", "program": "dft", "energy_above_hull_meV_per_atom": 15, "band_gap_eV": 4.37, "magnetic_order": "ferrimagnetic", "kind_of_order_is_decided_in_this_method": false}, "notes_on_the_results": {"notes": ["The valence top is in the spin of the positive moments, and the conduction bottom in the other.", "The remaining notes are on the crystal's structure and ground state.", "The crystal lies 15 meV per atom above another structure of this formula, one from OQMD in space group P4_12_12.", "The magnetic order is undecided, since the lowest states are too close to rank with confidence. Its opposed Gd moments are equal, as in an antiferromagnet, and it counts as ferrimagnetic only because no symmetry relates their sites."], "on_the_method": {"known_error": "In our tests on crystals other than halides to which it gave 4 to 6 eV, HSE06 missed 14 measured band gaps by 0.4 eV on average, nearly always too narrow, and 28 edges of absorption by as much, either way."}}, "run_times": {"this_property": ["HSE06 single point with band energies (22 atoms, 3×3×3 k-mesh, bands at 7 k-points, spin-polarised): 1.8 min on 16 vCPUs (AMD EPYC)."]}}